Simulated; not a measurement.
{"step": "Si–H → bare Si + H in a nearby bond, in a cell of charge +1", "site": "a dangling bond on Si, backed by three C", "place": "0.7 Å into the 4H-SiC from interface 1, the Si face, (0001), of 4H-SiC under nitrided SiO₂", "stack": "nitrided SiO₂ on the polar faces of 4H-SiC", "series": ["H that leaves one passivated site, to end in a nearby bond (at H183, a dangling bond on Si, backed by three C) in a stack of nitrided SiO₂ on the polar faces of 4H-SiC, by the charge", "the step X–H → bare X + H in a nearby bond, in a cell of charge +1 (X is the site's own atom), at the dangling bonds in a stack of nitrided SiO₂ on the polar faces of 4H-SiC"], "model": "The clean cell has 283 atoms and is 11.1 × 11.1 Å in the plane. It repeats 15 Å of 4H-SiC and 12 Å of amorphous SiO₂, with no vacuum. In the plane the 4H-SiC has r²SCAN's lattice constant (a = 3.078 Å). The film is one small, fully bonded network of about 2.3 g/cm³, which stands in for the glass. It has five N atoms near interface 1, but its band edges and permittivity are taken as the pure oxide's. Interface 1 has six Si–O and five Si–N bonds to the film, with one C adatom on three Si. Interface 2 has three C–Si and three C–O bonds to the film, with eight threefold N atoms in place of C. The cell is one of 48 networks that were annealed by switching bonds under a model of springs, with three H atoms on chosen sorts of site. The learned potential PET-MAD relaxed the lowest, and r²SCAN chose among eight for a low energy, a clean gap, a small field in the channel and a usual density. The cell was aged until 47 anneals and pushes with PET-MAD proposed nothing that r²SCAN put 0.01 eV lower. r²SCAN then relaxed its atoms and its period. A real interface has many local structures, and this is only one.", "method": "Plane-wave PAW DFT in our DFT code, with waves that fade out about a cutoff of 510 eV and end at 561, the one k-point (¼, ¼, ¼) and 0.01 eV of Gaussian smearing. A model of springs sketched routes for this step, with its possible partners and the sides from which they meet. PET-MAD and another learned potential followed those, and proposed 4 routes. The meta-GGA r²SCAN took a single point at each one's top, and relaxed the ends of the lowest 3, with all atoms free in a fixed lattice. It ran a climbing-image nudged elastic band of five inner images on 2 of them, and the one with about the lowest top is given, with a preference for the named bonds and for low ends. The screened hybrid HSE06 then relaxed that route's ends and band again. The values in the double range-separated hybrid HISS are single points on HSE06's structures. A charge's periodic images are removed by this study's own solution of Komsa and Pasquarello's model for layered dielectrics. A band edge is the bulk's in the same functional, lined up by the potential in its layer. Every functional's start, top and end were solved with a search for lower electronic states. This is one step at one site of one model, and another mechanism can be lower. The energies have no vibrations, tunnelling or temperature.", "known_errors": "Against 10 measured activation energies of H₂'s reaction with dangling bonds and of the H's loss, with zero-point terms, HSE06 was 0.35 eV off on average (16% of their size). That missed our marks, but beat predicting no change between like cases. The others' mean misses were: HISS 0.36 eV (17%), r²SCAN 0.39 eV (18%). At the Si and Ge of a channel, its barriers counted from H₂ in the gas were on average 0.33 eV too low (21%), and its energies to free an H atom 0.48 eV too high (18%). Some of the measured barriers count from H₂ dissolved in the oxide, which could move that first error by 0.1 eV (6%) either way. Those are all in Si, SiGe, SiC or SiO₂, and no other material's, passivant's or step's energy was checked. In 162 cases drawn at random, a wider search from another seed found a top over 0.1 eV lower in r²SCAN for 11, by up to 1.05 eV (65% of its barrier). In 124 cases, VASP's r²SCAN barrier on the same structures differed by 0.01 eV on average (0.9%).", "notes": ["In HSE06, HISS and r²SCAN the start has a hole in the stack's own bands, or on atoms further from the site. Its energy then may depend on this thin cell, so no barrier or reaction energy uses it."], "conventions": "The reaction energy is the end's less the start's. Each is this route's own local minimum, with the reactants or the products side by side, and their lowest form can lie well under it. Atoms keep their numbers in the clean stack, but for added ones and the site's own H, which follow those, and z runs across the layers. Each near atom is given in one periodic image, so a bond may cross the cell's edge. An IAO charge is an atom's charge in our DFT code's intrinsic atomic orbitals. This thin cell's gap is wider than the bulk's, so it can hold a carrier on atoms that it would leave in a thick layer.", "bonds_in_HSE06": {"broken": ["Si177–H284"], "formed": ["Si148–H284", "C163–H284"]}, "reverse_barrier_eV": {"HSE06": 0.08, "HISS": 0.06, "r²SCAN": 0.11}, "eV over the neutral passivated site alone and a hole at the valence edge of 4H-SiC": {"top": {"HSE06": 2.42, "HISS": 2.24, "r²SCAN": 2.84}, "end": {"HSE06": 2.34, "HISS": 2.18, "r²SCAN": 2.73}}, "paths": {"HSE06": {"distance_along_it_angstrom": [0.0, 1.11, 2.07, 3.02, 4.03, 5.05, 5.91], "uncorrected_energy_eV": [0.0, 1.32, 1.83, 2.01, 1.91, 2.08, 1.99], "lengths_angstrom": {"Si148–H284": [4.38, 3.66, 2.82, 2.25, 1.84, 1.72, 1.76], "C163–Si179": [1.88, 1.9, 1.89, 1.88, 1.97, 2.05, 1.94], "C163–H284": [2.78, 1.91, 1.14, 1.1, 1.11, 1.1, 1.12], "Si177–H284": [1.48, 1.52, 1.65, 1.69, 2.13, 2.75, 3.04], "Si179–H284": [3.39, 2.49, 2.09, 2.16, 1.97, 1.76, 2.05]}}, "r²SCAN": {"distance_along_it_angstrom": [0.0, 1.13, 2.12, 3.18, 4.22, 5.36, 6.3], "uncorrected_energy_eV": [0.0, 1.6, 2.14, 2.31, 2.29, 2.46, 2.36], "lengths_angstrom": {"Si148–H284": [4.39, 3.62, 2.78, 2.13, 1.86, 1.99, 1.74], "C163–Si179": [1.88, 1.9, 1.88, 1.87, 1.99, 2.46, 1.93], "C163–H284": [2.78, 1.89, 1.14, 1.1, 1.11, 1.1, 1.12], "Si177–H284": [1.48, 1.49, 1.65, 1.69, 2.17, 2.68, 3.04], "Si179–H284": [3.39, 2.52, 2.19, 2.29, 1.92, 1.65, 2.07]}}}, "hydrogen's_vibrations_in_r²SCAN": {"moving_atoms_with_all_others_held": ["H284"], "harmonic_modes_per_cm": {"start": [771, 803, 2198], "top": [125, 1216, 2898], "end": [515, 1070, 2526]}, "note": "The top's unstable mode needs atoms that are held here, so it isn't among these, and the top's zero-point term keeps a mode too many.", "zero_point_energy_to_add_eV": {"barrier": {"H": 0.029, "D": 0.02}, "reverse_barrier": {"H": 0.008, "D": 0.006}, "reaction_energy": {"H": 0.021, "D": 0.015}}}, "electrons_in_HSE06": {"gap of 4H-SiC, eV": 3.13, "start": {"iao_charges": {"H284": -0.1, "Si177": 0.9, "C163": -1.08, "Si179": 1.17}, "hirshfeld_spins": {"C122": 0.02, "C91": 0.02, "C92": 0.02, "C94": 0.02}}, "top": {"iao_charges": {"H284": 0.19, "Si177": 0.77, "C163": -0.96, "Si179": 1.21}, "hirshfeld_spins": {"Si177": 0.58}, "localised orbitals over the valence edge of 4H-SiC": [{"eV": 0.25, "spin": "up", "filling": 1.0, "largest_shares": {"Si177": 0.5, "C161": 0.09}}, {"eV": 2.54, "spin": "down", "filling": 0.0, "largest_shares": {"Si177": 0.41}}]}, "end": {"iao_charges": {"H284": 0.26, "Si177": 0.82, "C163": -1.05, "Si179": 1.19}, "hirshfeld_spins": {"Si177": 0.57}, "localised orbitals over the valence edge of 4H-SiC": [{"eV": 0.11, "spin": "up", "filling": 1.0, "largest_shares": {"Si177": 0.48, "C161": 0.09, "C164": 0.08}}, {"eV": 2.44, "spin": "down", "filling": 0.0, "largest_shares": {"Si177": 0.46}}]}}, "ends_in_HSE06": {"start": [{"atom": "H284", "bonds_angstrom": {"Si177": 1.478}}, {"atom": "Si177", "bonds_angstrom": {"H284": 1.478, "C163": 1.897, "C161": 1.898, "C164": 1.901}, "bond_angles_degrees": [107.5, 108.5, 109.5, 109.8, 110.4, 111.2]}, {"atom": "C163", "bonds_angstrom": {"Si148": 1.858, "Si176": 1.867, "Si179": 1.878, "Si177": 1.897}, "bond_angles_degrees": [107.4, 108.0, 109.3, 110.2, 110.8, 111.1]}, {"atom": "Si179", "bonds_angstrom": {"N186": 1.726, "C165": 1.874, "C163": 1.878, "C153": 1.93}, "bond_angles_degrees": [102.9, 107.0, 108.0, 110.9, 113.5, 114.4]}], "end": [{"atom": "H284", "bonds_angstrom": {"C163": 1.121, "Si148": 1.757}, "bond_angles_degrees": [86.2]}, {"atom": "Si177", "bonds_angstrom": {"C164": 1.879, "C161": 1.883, "C163": 1.952}, "bond_angles_degrees": [110.9, 111.4, 113.3]}, {"atom": "C163", "bonds_angstrom": {"H284": 1.121, "Si176": 1.917, "Si179": 1.935, "Si177": 1.952}, "bond_angles_degrees": [79.4, 83.5, 105.8, 108.5, 110.6, 163.5]}, {"atom": "Si179", "bonds_angstrom": {"N186": 1.707, "C165": 1.852, "C153": 1.919, "C163": 1.935}, "bond_angles_degrees": [102.2, 105.5, 106.0, 110.0, 114.8, 117.9]}]}, "near_atoms_in_HSE06_angstrom": {"start": {"H284": [-2.19, 1.03, 2.82], "C163": [-0.91, -0.17, 0.66], "Si148": [-0.92, -0.18, -1.19], "Si179": [0.77, 0.35, 1.33], "C134": [0.37, -1.43, -1.8], "C135": [-0.49, 1.55, -1.8], "C153": [2.06, -0.98, 0.81], "C165": [1.21, 2.08, 0.75], "Si138": [2.07, -0.95, -1.14], "Si176": [-1.24, -1.9, 1.29], "Si150": [1.21, 2.05, -1.15], "Si177": [-2.21, 1.03, 1.34], "N186": [0.6, 0.55, 3.03], "C160": [0.0, -3.18, 0.72], "C130": [-2.63, -0.69, -1.79], "C164": [-1.8, 2.78, 0.7], "Si145": [-0.04, -3.17, -1.19], "O232": [-0.94, -1.77, 2.9], "Si149": [-1.79, 2.77, -1.17], "C158": [-3.0, -2.4, 0.76], "Si210": [0.09, -0.91, 3.8], "C161": [-3.94, 0.49, 0.78], "Si171": [3.76, -0.5, 1.46], "Si172": [2.91, 2.51, 1.44], "Si146": [-3.92, 0.52, -1.13], "O251": [-0.36, 3.51, 2.94], "Si205": [1.57, 1.55, 4.07]}, "top, those over 0.1 Å from the start": {"H284": [0.0, 0.0, 0.0], "Si148": [-0.99, -0.21, -1.39], "Si179": [0.91, 0.39, 1.46]}, "end, those over 0.1 Å from the start": {"H284": [-0.11, -0.82, 0.03], "C163": [-0.83, -0.24, 0.65], "Si148": [-0.96, -0.15, -1.36], "Si179": [0.85, 0.39, 1.39]}}, "other_routes_in_r²SCAN": ["Its top lies 0.51 eV under the given one's, and in it Si177–H284 doesn't change as named."], "in_a_second_code_eV": {"about": "r²SCAN single points on the same structures, over the start and uncorrected.", "VASP 6.6.1": {"top": 2.48, "end": 2.38}, "our DFT code": {"top": 2.46, "end": 2.36}}, "run_times": ["r²SCAN relaxation in our DFT code (283 atoms): 42 s on 16 vCPUs (AMD EPYC).", "r²SCAN single point with a search for lower states in our DFT code, 4 runs (283 atoms): 96 to 337 s each on 16 vCPUs (AMD EPYC, Intel Xeon).", "searches for saddles and their ends with a learned potential, and not DFT (283 atoms): 24 s on one shared H100.", "r²SCAN single point in our DFT code, 4 runs (283 atoms): 95 to 153 s each on 16 vCPUs (AMD EPYC, AMD EPYC 9755, Intel Xeon).", "r²SCAN relaxation of a reaction's end in our DFT code, 5 runs (283 atoms): 108 to 685 s each on 16 vCPUs (AMD EPYC, Intel Xeon).", "search of the reaction's routes with the learned potential PET-MAD (283 atoms): 964 s on 16 vCPUs (AMD EPYC).", "r²SCAN elastic band in our DFT code, 2 runs (283 atoms): 2,538 to 4,604 s each on 16 vCPUs (Intel Xeon).", "HSE06 relaxation in our DFT code (283 atoms): 272 s on 16 vCPUs (AMD EPYC).", "HSE06 single point with a search for lower states in our DFT code, 4 runs (283 atoms): 34 to 36 s each on one H100.", "HSE06 relaxation of a reaction's end in our DFT code, 2 runs (283 atoms): 350 to 626 s each on 16 vCPUs (AMD EPYC, Intel Xeon).", "HSE06 elastic band in our DFT code (283 atoms): 9,979 s on 32 vCPUs (Intel Xeon).", "HISS single point with a search for lower states in our DFT code, 3 runs (283 atoms): 46 to 47 s each on one H100.", "HISS single point with a search for lower states in our DFT code (283 atoms): 56 s on one H200.", "r²SCAN displacements of hydrogen in our DFT code, 3 runs (283 atoms): 359 to 868 s each on 16 vCPUs (Intel Xeon)."]}